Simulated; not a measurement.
{"material": "amorphous SiO₂/largely crystalline HfO₂ with an oxide layer of 50% Li and 50% Sc", "family": "dipole layers between amorphous silica and largely crystalline hafnia", "design": {"dopant": "Sc", "codopant": "Li", "share": 50}, "added_cations_1e14_per_cm2": {"Li": 3.63, "Sc": 3.63}, "method": "Learned potentials made this structure. NEP89 quenched the two films, and PET-MAD relaxed them, and then, with every mass set to 25 u, melted the middle of the stack at 5000 K, held it at 3200 K for 4.5 ps, cooled it to 1400 K in 9 ps and then to 100 K, and relaxed it. r²SCAN at 500 eV (PAW, Γ point, dipole correction) then relaxed it for up to 12 steps, towards 0.12 eV/Å. Atoms tagged 0 stayed where the potentials put them, and those tagged 2 moved as one body. The undoped stacks' and crystalline oxides' values were calculated beforehand in the DFT code, with the same PAW files. A threshold shift is the vacuum step of a blank, which is the same stack with a layer of HfO₂, less this stack's.", "check_against_measurements": "This method missed its check: for six elements, differences between mean shifts were 0.32 V off, where 0.25 was allowed and predicting no change gives 0.44. That supports a large change's direction, and not its size. The other quantities are unchecked. No measured shift was compared for Li. Measured with Sc alone, in other stacks: −0.05 V for a whole film of its oxide, with fixed charge taken out (Adachi et al., ECS Transactions 11(4), 157, 2007).", "limits": "There is no silicon channel, gate metal or fixed charge, and the layer was put at the interface by hand. The potentials have no explicit long-range electrostatics. PET-MAD's energies favour large dipoles more than r²SCAN's do, so it probably exaggerates differences between layers. The slab's free faces can set its gap. The melt's height is fixed by an assumed volume for each oxide, which the added thickness mostly repeats.", "note": "This is one small glass. Its step scatters from glass to glass by 0.6 to 1.2 V, depending on the layer, so only the mean of many is a prediction. A state's shares are as the DFT code divides it among the atoms, and another division would give other shares.", "zero_of_the_shifts": "The blank only adds HfO₂ to HfO₂, which should shift nothing, yet its vacuum step lies 0.26 ± 0.05 V from that of the stack with no layer, for an unknown cause. So the zero of these shifts is unsure by about that much, and those from the blank were mostly more negative than the measured ones.", "threshold_shift_of_all_cells_V": {"mean": -0.654, "standard_error": 0.082, "cells": 128, "mean_from_the_stack_with_no_layer": -0.389}, "r2SCAN": {"vacuum_step_hafnia_less_silica_eV": -0.46, "slab_gap_eV": 4.331, "highest_filled_state_shares": {"O": 0.94, "Si": 0.0, "Hf": 0.05, "Sc": 0.0, "Li": 0.0}, "lowest_empty_state_shares": {"O": 0.38, "Si": 0.0, "Hf": 0.61, "Sc": 0.0, "Li": 0.0}, "threshold_shift_V": -0.923, "largest_force_left_eV_per_angstrom": 0.075, "dopants": {"Li": {"effective_coordination_number": 3.5, "oxygen_bond_angstrom": 2.023, "share_of_its_oxygens_on_Si": 0.5, "share_of_its_oxygens_on_Hf": 0.64}, "Sc": {"effective_coordination_number": 4.38, "oxygen_bond_angstrom": 2.04, "share_of_its_oxygens_on_Si": 0.73, "share_of_its_oxygens_on_Hf": 0.27}}, "Si_O_Si_bridges": 37, "oxygens_on_one_Si": 22, "O_O_bonds": 0}, "structure_from_the_learned_potentials": {"cell_angstrom": [10.5, 10.5, 28.0], "elements": "O O O O O O O O Si O Si O O O Si O Si O O Si O Si O O Si Si Si O O O Si O O O Si O Si O O O Si O O O O O O O O Si Si Si Si O Si O O O O Si O O Si O Si O Si O O O Si Si Hf O O Hf Hf O O O O Hf O O O O O Hf O Hf O O O O Hf O O Hf O Hf O Hf O O O O O O Hf O O O O Hf Hf Hf O Hf O O Hf O O O Hf O Hf O O O Hf Hf O O Hf O Hf O O O Hf O Hf O Sc Sc O Li O O O O O O Li Sc Li O Li Sc", "tags": "0010101011011011001010000001111001010101011010001010001011110011101010112121222212122121111211212112121222112222121121221121221221221121111212111111111111111111", "positions_angstrom": [[5.346, 7.885, 5.475], [6.791, 5.822, 5.876], [7.378, 9.911, 10.467], [0.037, 2.566, 6.691], [4.01, 8.433, 9.759], [3.437, 4.273, 8.11], [9.282, 7.999, 9.885], [1.665, 0.792, 5.723], [3.747, 8.637, 11.37], [6.729, 1.821, 10.072], [1.586, 2.216, 6.485], [7.058, 4.48, 9.704], [0.32, 6.931, 11.783], [2.336, 8.826, 7.221], [7.773, 0.734, 9.508], [1.772, 3.205, 9.997], [7.77, 0.373, 6.324], [4.191, 5.452, 5.851], [5.973, 3.662, 11.803], [1.474, 7.513, 7.698], [5.157, 1.632, 13.353], [8.383, 5.905, 6.145], [7.542, 0.557, 7.919], [5.347, 9.317, 7.671], [9.937, 8.491, 5.935], [5.214, 8.133, 8.786], [2.143, 9.734, 5.86], [6.361, 6.394, 13.605], [4.203, 7.272, 12.089], [4.527, 9.971, 11.883], [9.53, 1.062, 11.697], [5.153, 6.782, 7.871], [8.458, 3.424, 8.01], [2.366, 1.486, 11.802], [2.932, 2.97, 8.925], [9.032, 0.664, 18.354], [5.375, 6.476, 6.274], [7.773, 7.626, 11.903], [8.534, 5.994, 7.77], [2.175, 8.969, 11.464], [9.028, 3.075, 6.512], [6.496, 9.195, 13.579], [9.663, 5.356, 9.912], [8.937, 9.77, 6.024], [1.72, 4.136, 12.457], [9.098, 7.178, 5.398], [3.725, 9.862, 5.419], [1.899, 6.135, 6.918], [9.278, 0.99, 10.019], [8.52, 4.809, 8.88], [7.8, 8.307, 10.449], [2.922, 4.879, 6.679], [5.168, 9.394, 6.043], [10.449, 7.977, 7.389], [1.044, 1.839, 15.615], [0.84, 8.941, 5.156], [6.601, 7.758, 9.548], [10.404, 10.256, 12.114], [2.304, 1.676, 14.671], [1.485, 2.826, 11.581], [6.382, 10.398, 5.61], [2.355, 1.893, 7.871], [10.41, 6.837, 10.206], [4.463, 2.858, 9.699], [5.588, 3.211, 13.368], [8.192, 1.866, 5.815], [5.538, 3.935, 17.928], [2.261, 3.598, 5.887], [1.245, 7.098, 9.275], [8.988, 4.465, 5.66], [7.203, 7.769, 13.46], [5.986, 3.265, 10.218], [3.91, 2.422, 22.419], [1.25, 0.772, 19.198], [2.62, 4.175, 22.789], [9.408, 7.244, 16.115], [1.244, 4.174, 21.319], [0.122, 9.424, 21.023], [7.902, 5.917, 20.828], [7.896, 9.419, 20.828], [4.075, 3.745, 18.564], [3.906, 9.422, 22.42], [8.403, 7.703, 14.504], [5.375, 5.923, 21.021], [5.06, 7.672, 22.84], [6.337, 2.6, 17.39], [2.648, 9.422, 20.836], [8.816, 3.836, 14.518], [7.6, 6.57, 16.881], [0.409, 4.586, 17.375], [10.269, 2.607, 14.946], [7.866, 7.671, 22.78], [9.336, 8.767, 17.533], [2.481, 9.353, 14.125], [1.243, 7.675, 21.321], [1.412, 7.644, 19.285], [2.615, 0.672, 22.791], [2.342, 7.934, 15.582], [2.313, 6.437, 14.025], [3.912, 5.922, 22.417], [6.636, 0.656, 19.224], [6.495, 4.174, 21.314], [3.783, 0.839, 18.206], [10.307, 7.675, 22.844], [5.062, 4.173, 22.842], [2.618, 7.675, 22.792], [4.435, 4.229, 13.809], [1.456, 2.78, 16.954], [9.155, 9.422, 22.412], [2.652, 5.926, 20.836], [0.124, 2.425, 21.023], [5.371, 9.424, 21.024], [4.202, 7.451, 18.423], [9.156, 2.423, 22.413], [7.692, 9.489, 18.606], [0.463, 10.0, 17.863], [5.058, 0.674, 22.844], [2.673, 2.254, 18.675], [7.865, 0.675, 22.777], [10.305, 0.673, 22.841], [4.317, 6.195, 13.741], [0.446, 0.471, 16.206], [7.868, 4.176, 22.79], [2.074, 9.044, 17.185], [6.488, 0.674, 21.312], [7.898, 2.431, 20.829], [8.104, 5.809, 18.687], [0.127, 5.925, 21.028], [10.309, 4.172, 22.843], [9.904, 5.241, 15.569], [1.241, 0.674, 21.319], [9.156, 5.921, 22.415], [6.677, 4.248, 19.174], [9.225, 4.796, 12.956], [6.49, 7.674, 21.311], [1.443, 4.356, 19.116], [2.64, 6.282, 18.764], [4.385, 7.378, 15.462], [6.993, 7.555, 19.153], [2.65, 2.42, 20.837], [5.64, 7.341, 17.079], [5.372, 2.424, 21.023], [7.907, 2.252, 18.698], [6.324, 9.276, 17.21], [3.274, 0.626, 13.341], [0.871, 8.74, 12.958], [1.848, 6.03, 16.903], [5.464, 0.697, 17.585], [9.06, 3.839, 18.085], [9.894, 6.249, 18.047], [5.475, 5.261, 17.057], [8.158, 1.196, 12.503], [0.414, 7.91, 14.919], [10.429, 2.402, 11.776], [3.363, 9.476, 18.867], [0.67, 5.528, 13.229], [7.481, 5.331, 12.134], [6.913, 3.406, 14.269], [1.468, 0.04, 10.875], [6.385, 0.227, 12.436]]}, "structure_after_r2SCAN": {"cell_angstrom": [10.5, 10.5, 28.0], "elements": "O O O O O O O O Si O Si O O O Si O Si O O Si O Si O O Si Si Si O O O Si O O O Si O Si O O O Si O O O O O O O O Si Si Si Si O Si O O O O Si O O Si O Si O Si O O O Si Si Hf O O Hf Hf O O O O Hf O O O O O Hf O Hf O O O O Hf O O Hf O Hf O Hf O O O O O O Hf O O O O Hf Hf Hf O Hf O O Hf O O O Hf O Hf O O O Hf Hf O O Hf O Hf O O O Hf O Hf O Sc Sc O Li O O O O O O Li Sc Li O Li Sc", "tags": "0010101011011011001010000001111001010101011010001010001011110011101010112121222212122121111211212112121222112222121121221121221221221121111212111111111111111111", "positions_angstrom": [[5.346, 7.885, 5.475], [6.791, 5.822, 5.876], [7.366, 9.94, 10.444], [0.037, 2.566, 6.691], [3.977, 8.444, 9.708], [3.437, 4.273, 8.11], [9.26, 8.014, 9.856], [1.665, 0.792, 5.723], [3.688, 8.714, 11.301], [6.692, 1.837, 10.056], [1.586, 2.216, 6.485], [7.045, 4.49, 9.676], [0.27, 6.977, 11.765], [2.336, 8.826, 7.221], [7.754, 0.762, 9.499], [1.741, 3.264, 9.95], [7.77, 0.373, 6.324], [4.191, 5.452, 5.851], [5.938, 3.722, 11.772], [1.474, 7.513, 7.698], [5.082, 1.708, 13.293], [8.383, 5.905, 6.145], [7.542, 0.557, 7.919], [5.347, 9.317, 7.671], [9.937, 8.491, 5.935], [5.214, 8.133, 8.786], [2.143, 9.734, 5.86], [6.289, 6.482, 13.571], [4.147, 7.364, 12.044], [4.468, 10.06, 11.777], [9.485, 1.139, 11.67], [5.153, 6.782, 7.871], [8.458, 3.424, 8.01], [2.295, 1.556, 11.749], [2.932, 2.97, 8.925], [8.893, 0.769, 18.211], [5.375, 6.476, 6.274], [7.759, 7.683, 11.894], [8.534, 5.994, 7.77], [2.116, 9.046, 11.39], [9.028, 3.075, 6.512], [6.393, 9.273, 13.493], [9.661, 5.367, 9.902], [8.937, 9.77, 6.024], [1.652, 4.22, 12.402], [9.098, 7.178, 5.398], [3.725, 9.862, 5.419], [1.899, 6.135, 6.918], [9.252, 1.046, 9.992], [8.52, 4.809, 8.88], [7.792, 8.343, 10.438], [2.922, 4.879, 6.679], [5.168, 9.394, 6.043], [10.449, 7.977, 7.389], [0.968, 1.961, 15.481], [0.84, 8.941, 5.156], [6.587, 7.771, 9.559], [10.354, 10.334, 12.077], [2.262, 1.766, 14.594], [1.426, 2.904, 11.534], [6.382, 10.398, 5.61], [2.355, 1.893, 7.871], [10.39, 6.856, 10.19], [4.443, 2.855, 9.702], [5.51, 3.284, 13.331], [8.192, 1.866, 5.815], [5.403, 4.024, 17.813], [2.261, 3.598, 5.887], [1.232, 7.095, 9.269], [8.988, 4.465, 5.66], [7.126, 7.86, 13.42], [5.965, 3.289, 10.203], [3.784, 2.5, 22.294], [1.113, 0.882, 19.064], [2.495, 4.253, 22.664], [9.332, 7.347, 16.044], [1.119, 4.252, 21.195], [-0.004, 9.502, 20.898], [7.776, 5.995, 20.704], [7.771, 9.497, 20.703], [3.933, 3.876, 18.448], [3.781, 9.5, 22.295], [8.317, 7.857, 14.47], [5.25, 6.001, 20.897], [4.935, 7.75, 22.716], [6.172, 2.68, 17.271], [2.522, 9.5, 20.712], [8.716, 3.941, 14.456], [7.512, 6.67, 16.764], [0.294, 4.664, 17.27], [10.255, 2.782, 14.767], [7.74, 7.749, 22.656], [9.236, 8.858, 17.454], [2.42, 9.422, 14.048], [1.118, 7.753, 21.196], [1.313, 7.705, 19.161], [2.49, 0.75, 22.666], [2.258, 8.025, 15.529], [2.235, 6.524, 13.954], [3.786, 6.0, 22.292], [6.511, 0.738, 19.095], [6.37, 4.252, 21.19], [3.663, 0.942, 18.094], [10.181, 7.753, 22.72], [4.937, 4.251, 22.717], [2.492, 7.753, 22.668], [4.36, 4.312, 13.747], [1.36, 2.876, 16.832], [9.029, 9.5, 22.287], [2.526, 6.004, 20.711], [-0.001, 2.502, 20.898], [5.245, 9.502, 20.9], [4.064, 7.55, 18.284], [9.031, 2.501, 22.288], [7.572, 9.579, 18.49], [0.303, 10.167, 17.71], [4.932, 0.751, 22.719], [2.552, 2.348, 18.56], [7.739, 0.753, 22.652], [10.179, 0.751, 22.716], [4.233, 6.283, 13.686], [0.287, 0.612, 16.035], [7.742, 4.254, 22.665], [1.914, 9.182, 17.078], [6.362, 0.752, 21.187], [7.773, 2.509, 20.704], [7.969, 5.877, 18.559], [0.002, 6.003, 20.903], [10.184, 4.25, 22.718], [9.841, 5.361, 15.454], [1.116, 0.752, 21.194], [9.031, 5.999, 22.29], [6.547, 4.31, 19.056], [9.103, 4.89, 12.897], [6.365, 7.752, 21.186], [1.305, 4.427, 19.003], [2.537, 6.349, 18.66], [4.289, 7.476, 15.382], [6.844, 7.634, 19.015], [2.524, 2.498, 20.713], [5.546, 7.446, 16.994], [5.247, 2.502, 20.899], [7.753, 2.34, 18.574], [6.222, 9.375, 17.084], [3.212, 0.688, 13.279], [0.815, 8.79, 12.895], [1.725, 6.118, 16.803], [5.341, 0.779, 17.45], [8.914, 3.904, 17.891], [9.766, 6.312, 17.969], [5.394, 5.362, 16.958], [8.099, 1.268, 12.451], [0.343, 7.99, 14.836], [10.368, 2.488, 11.725], [3.165, 9.558, 18.73], [0.591, 5.575, 13.233], [7.378, 5.4, 12.098], [6.824, 3.468, 14.247], [1.396, 0.118, 10.831], [6.31, 0.317, 12.364]]}, "run_times": ["melt and quench of 2 cells with the learned potential PET-MAD, 64 runs (160 atoms): 2,253 to 5,041 s each on 4 vCPUs (AMD EPYC, Intel Xeon).", "r²SCAN relaxation, 128 runs (160 atoms): 98 to 742 s each on 16 vCPUs (AMD EPYC, Intel Xeon).", "HSE06 single point, 4 runs (160 atoms): 437 to 565 s each on 16 vCPUs (AMD EPYC)."]}